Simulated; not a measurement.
{"formula": "Gd(NO3)(OH)2", "space_group": "P2_1", "property": "relaxed structure and ground state", "method": {"name": "vdW-DF2", "program": "VASP 6.6.1", "in_general": "The crystal is relaxed with density functional theory in VASP, a plane-wave PAW code, using vdW-DF2, a nonlocal van der Waals functional, with spin. DFT starts from a learned potential's guess (PET-MAD or PET-OMat) where that lies near the starting structure, and from the starting structure too where the guess goes far. A few collinear magnetic orders are tried wherever a moment survives, and the relaxation keeps the starting symmetry unless such an order lowers it. All this is at 0 K, for perfectly ordered crystals, without zero-point energy, spin–orbit coupling or a Hubbard U. VASP gives the energies, forces and stresses, and our own optimiser moves the atoms and the cell, with the stress corrected for the finite cutoff."}, "structure": {"cell": {"a": 6.497, "b": 3.81, "c": 7.903, "beta": 96.65}, "sites": [["Gd", "2a", 0.2373, 0, 0.4084], ["N", "2a", 0.2788, 0.3711, 0.071], ["H", "2a", 0.0919, 1.0016, 0.7557], ["H", "2a", 0.3385, 0.4827, 0.6896], ["O", "2a", 0.0195, 0.0072, 0.6406], ["O", "2a", 0.1553, 0.1119, 0.0823], ["O", "2a", 0.3111, 0.5018, 0.9333], ["O", "2a", 0.3727, 0.4917, 0.2154], ["O", "2a", 0.3778, 0.4933, 0.5745]], "relaxed_in": "vdW-DF2", "starting_structure": "a measured one from the Crystallography Open Database", "before_relaxation": {"space_group": "P2_1", "cell": {"a": 6.355, "b": 3.723, "c": 7.749, "beta": 96.92}, "sites": [["Gd", "2a", 0.2369, 0, 0.4086], ["N", "2a", 0.2769, 0.3697, 0.0728], ["H", "2a", 0.0838, 0.9987, 0.7533], ["H", "2a", 0.3261, 0.4976, 0.6797], ["O", "2a", 0.02, 0.0097, 0.6403], ["O", "2a", 0.1529, 0.1111, 0.0842], ["O", "2a", 0.3104, 0.5017, 0.9319], ["O", "2a", 0.371, 0.4787, 0.2138], ["O", "2a", 0.3785, 0.5037, 0.5749]]}}, "values": {"volume_Å3_per_atom": 10.8, "density_g_per_cm3": 4.33, "formation_energy_eV_per_atom": -1.564, "band_gap_eV": 2.96, "least_direct_gap_eV": 2.96, "magnetic_order": "antiferromagnetic", "net_spin_moment_μB_per_formula_unit": 0.0, "largest_atomic_spin_moment_μB": 6.85}, "measured": ["Measured at an unlisted temperature: a = 6.355 Å, b = 3.723 Å, c = 7.749 Å and β = 96.92° (Song et al., Chemistry of Materials, 2017; COD 4002700). The relaxed volume is 6.8% larger. In the measured cell, the relaxed fractional coordinates put every atom but H within 0.05 Å of its measured place, and every H within 0.12 Å. A measured place of H is often rough, above all where it was found with X-rays, which hardly see H and put it too near the atom that it is bonded to."], "notes_on_the_results": {"notes": ["Relaxed Gd(NO₃)(OH)₂: space group P2_1, 18 atoms in the primitive cell, 10.80 Å³ per atom, 4.33 g/cm³", "Neighbours: Gd has 9 O at 2.41 to 2.68 Å. N has 3 O (1 at 1.24, 1 at 1.28 and 1 at 1.31 Å). H1 has 1 O at 0.98 Å, and faces 1 O at 2.60 Å (O–H···O 158°). H2 has 1 O at 0.97 Å, and faces 1 O at 1.96 Å (O–H···O 169°). O1 and O5 have 1 H at 0.97 to 0.98 Å and 3 Gd at 2.41 to 2.55 Å. O2 has 1 N at 1.28 Å and 1 Gd at 2.61 Å. O3 has 1 N at 1.24 Å. O4 has 1 N at 1.31 Å and 2 Gd at 2.63 and 2.68 Å. The shortest Gd–Gd distance is 3.81 Å.", "The strongest bonds, judged by their lengths, form layers, and the shortest contact between those is H–O at 1.96 Å. Between atoms other than H it is O–O at 2.92 Å.", "DFT ends in this structure both from the starting structure and from a learned potential's guess.", "Formation energy: −1.564 eV per atom, from hcp Gd (space group P6_3/mmc, antiferromagnetic in vdW-DF2, unlike the real metal), N₂ molecules, H₂ molecules and O₂ molecules.", "Magnetism: antiferromagnetic, with no net moment. Spins are parallel out to 3.81 Å, and opposed in all of the Gd–Gd pairs at 4.03 Å. The spins form alternating (100) layers, 3.1 to 3.4 Å apart. The moments within atomic spheres, whose radii are about 0.4 of each atom's shortest bond and so grow with it, are Gd ±6.85 μB.", "No state is clearly lower than this one, of those found from ten collinear starts. On the structure relaxed from parallel spins, rougher runs with fewer k-points give the states these energies in meV per Gd, by the share of Gd–Gd pairs that are opposed: all at 3.81 Å, half at 4.03 Å, all at 6.49 Å and half at 7.08 Å, −2.9; all at 3.81 Å, half at 4.03 Å, none at 6.49 Å and half at 7.08 Å, −2.2; none at 3.81 Å, half at 4.03 Å, all at 6.49 Å and none at 7.08 Å, −1.4; none at 3.81 Å, half at 4.03 Å, all at 6.49 Å and all at 7.08 Å, −1.1; this order (none at 3.81 Å, all at 4.03 Å, none at 6.49 Å and all at 7.08 Å), −0.7; parallel, 0. With each relaxed and with the full k-points, this state lies 0.7 meV per Gd below parallel spins. The list leaves out further states, from −1.0 up.", "Band gap (vdW-DF2): 2.96 eV, direct, at a point near k = (0.44, 0.42, −0.09). The conduction bands are as low at the zone-boundary point k = (0.5, 0.5, 0), to within 0.01 eV. Here k is in the reciprocal axes of the conventional cell."]}, "run_times": {"this_calculation": ["VASP, vdW-DF2 single point, 16 runs (spin-polarised): from 48 s (18 atoms, 24 k-points, light settings) to 15 min (36 atoms, 60 k-points) on 32 vCPUs, summing to 48 min.", "The learned potential PET-OMat, finite-difference Hessian to precondition DFT's relaxation, 6 runs: from 12 s (18 atoms) to 24 s (36 atoms) on 4 vCPUs (AMD EPYC), summing to 94 s.", "VASP, vdW-DF2 relaxation, 7 runs (spin-polarised): from 6.6 min (18 atoms, 120 k-points, 3 steps) to 43 min (36 atoms, 60 k-points, 3 steps) on 32 vCPUs, summing to 1.8 h.", "VASP, vdW-DF2 single point with band energies (18 atoms, 120 k-points, bands at 281 k-points, spin-polarised): 9.7 min on 32 vCPUs (AMD EPYC).", "Together these used 89 vCPU-hours."]}}